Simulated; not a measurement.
{"formula": "TiCoNi2", "space_group": "I4/mmm", "property": "plasma frequency and Fermi velocity", "method": {"name": "r²SCAN", "program": "The DFT code and BoltzTraP2 26.3.1", "known_error": "In our tests on 28 metals, its plasma frequencies missed the measured ones by 13% in the median and were mostly too high, most of all in the magnets Fe and FeSn, at 1.7 and 2.6 times the measured."}, "notes": ["BoltzTraP2 interpolated the bands from 380 irreducible k-points. The sums over the Fermi surface are at 300 K, without spin–orbit coupling. The plasma frequency is Drude's, unscreened. All electrons are taken to have one mean free path λ, which isn't calculated. Correlations that make electrons heavier are left out.", "These are the figures of the magnetic order that is given, and can change much with that order.", "The remaining notes are on the crystal's structure and ground state.", "r²SCAN puts the magnetic metals Cr, Fe and Co too low in energy beside many of their compounds, so one that has been made can seem unstable, most of all where that element is among its competing phases.", "r²SCAN can give a metal moments that are too large, or that the real one lacks, and can choose the wrong order."], "caution": "The crystal's structure or ground state is in some doubt; see the notes after the results.", "structure": {"cell": {"a": 3.543, "c": 7.376}, "sites": [["Ti", "2a", 0, 0, 0], ["Co", "2b", 0, 0, 0.5], ["Ni", "4d", 0, 0.5, 0.25]], "relaxed_in": "r²SCAN", "starting_structure": "a calculated one from the Alexandria database"}, "values": {"plasma_frequency_eV": 4.16, "rms_fermi_velocity_1e5_m_per_s": 4.66, "resistivity_times_mean_free_path_1e-16_ohm_m2": 13.9, "lowest_plasma_frequency_eV": 3.99, "highest_plasma_frequency_eV": 4.5, "resistivity_times_mean_free_path_along_best_axis_1e-16_ohm_m2": 11.5, "resistivity_times_mean_free_path_along_worst_axis_1e-16_ohm_m2": 15.6, "spin_polarisation_of_current_percent": 16}, "ground_state": {"method": "r²SCAN", "program": "dft", "energy_above_hull_meV_per_atom": 57, "magnetic_order": "ferromagnetic"}, "notes_on_the_results": {"notes": ["The plasma frequency is 3.99 eV in the ab plane and 4.50 along c, with a root mean square of 4.16.", "The resistivity times λ is 15.6 × 10⁻¹⁶ Ω m² in the ab plane and 11.5 along c, with a harmonic mean of 13.9.", "The mean plasma frequency is 3.17 eV for the majority spin and 2.70 eV for the minority spin, which add in squares. In these sums the two spins have 0.16 and 0.20 states per eV and atom, with root-mean-square velocities of 5.32 and 4.05 × 10⁵ m/s. With one relaxation time, the current's spin polarisation is 16%, in favour of the majority spin.", "The remaining notes are on the crystal's structure and ground state.", "Another structure of this formula, one from the Materials Project in space group Amm2, lies 25 meV per atom below the crystal."]}, "run_times": {"this_property": ["r²SCAN single point with band energies, 3 runs (4 atoms, 4,800 k-points, spin-polarised): from 15 s (bands at 153 k-points) to 16 s (bands at 320 k-points) on 16 vCPUs (Intel Xeon), summing to 47 s.", "BoltzTraP2, band interpolation and Boltzmann transport, 2 runs (4 atoms, 8 bands): 14 s (153 irreducible k-points) and 17 s (380 irreducible k-points) on 4 vCPUs (AMD EPYC).", "Together these used 15 vCPU-minutes."]}}